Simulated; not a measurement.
{"formula": "AgAu4Zn7", "space_group": "P-1", "property": "relaxed structure and formation energy", "method": {"name": "r²SCAN", "program": "our DFT code", "known_error": "On alloys and other crystals with few anions or none in our tests, it missed measured formation enthalpies by 0.05 eV per atom and volumes by 1.5% on average. Its competing phases and elements may have used any of our builds. Put on one zero, their energies agreed within 0.13 meV per atom in nine of ten, but about one magnetic run in fifty ended in another state."}, "notes": ["A learned potential took the relaxation's first steps, and DFT finished it. No distortion of lower symmetry was looked for, except any that an order of spins or orbitals brings, so the crystal may be unstable against one.", "The values with spin–orbit coupling rest on a further run, with no atom moved. All the others leave it out. In our tests on six compounds, our DFT code and VASP differed by 0.01 eV per atom on average in the coupling's effect on the formation energy.", "The hull is built from a list of measured and predicted phases of these elements, in the same method. Most of those were relaxed by a learned potential and then loosely by DFT, which in a few left the potential's cell as it was.", "In our tests the cohesive energies of 22 transition metals missed by 0.4 eV per atom on average, and a compound carries its elements' errors in proportion.", "The states at the Fermi level are averaged over about 0.1 eV.", "A label such as Au1 counts that element's sites, in the structure's order.", "The formation energy is relative to fcc Ag, fcc Au and hcp Zn.", "Our list of phases has no other structure of this formula, so none was compared."], "values": {"formation_energy_eV_per_atom": -0.128, "energy_above_hull_meV_per_atom": 62, "cohesive_energy_eV_per_atom": 2.37, "band_gap_eV": 0.0, "states_at_fermi_level_per_eV_per_atom": 0.22, "unenhanced_sommerfeld_coefficient_mJ_per_K2_per_mol_of_atoms": 0.53, "density_g_per_cm3": 11.54, "volume_Å3_per_atom": 16.23, "magnetic_order": "none", "formation_energy_with_spin_orbit_eV_per_atom": -0.139, "band_gap_with_spin_orbit_eV": 0.0, "states_at_fermi_level_with_spin_orbit_per_eV_per_atom": 0.22, "dimensions_of_bonding": 3, "is_polar": false, "nearest_neighbours_Å": {"Ag–Zn": 2.54, "Zn–Zn": 2.54, "Au–Zn": 2.62}, "neighbours": {"Ag": "8 Zn at 2.54 to 3.08 Å and 2 Au at 2.77 Å", "Au1": "8 Zn at 2.62 to 2.95 Å and 3 Au (1 at 2.82, 1 at 3.00 and 1 at 3.07 Å)", "Au2": "8 Zn (7 at 2.62 to 2.76 and 1 at 3.17 Å), 1 Ag at 2.77 Å and 2 Au at 2.82 and 3.00 Å", "Zn1": "2 Ag at 2.54 Å, 6 Zn (2 at 2.65, 2 at 3.09 and 2 at 3.16 Å) and 4 Au (2 at 2.68 and 2 at 2.88 Å)", "Zn2": "5 Au at 2.62 to 2.78 Å and 6 Zn at 2.66 to 3.21 Å", "Zn3": "5 Zn at 2.54 to 3.16 Å, 5 Au at 2.64 to 2.95 Å and 1 Ag at 3.08 Å", "Zn4": "6 Zn at 2.54 to 3.21 Å, 4 Au (2 at 2.62, 1 at 2.73 and 1 at 3.17 Å) and 2 Ag at 2.79 and 2.88 Å"}, "lowest_mixture_of_other_formulas": [{"formula": "Au2Zn3", "space_group": "Cmcm", "share_of_atoms": 0.417, "formation_energy_eV_per_atom": -0.211, "structure_is_from": "Alexandria"}, {"formula": "AuZn3", "space_group": "Pm-3n", "share_of_atoms": 0.333, "formation_energy_eV_per_atom": -0.18, "structure_is_from": "the Materials Project"}, {"formula": "AgAuZn", "space_group": "P6_3/mmc", "share_of_atoms": 0.25, "formation_energy_eV_per_atom": -0.169, "structure_is_by_analogy": true}], "energy_above_that_mixture_meV_per_atom": 62}, "structure": {"cell": {"a": 4.933, "b": 5.08, "c": 7.93, "alpha": 95.5, "beta": 96.5, "gamma": 96.98}, "sites": [["Ag", "1a", 0, 0, 0], ["Au", "2i", 0.1622, 0.4296, 0.6623], ["Au", "2i", 0.3699, 0.8105, 0.2325], ["Zn", "1c", 0, 0.5, 0], ["Zn", "2i", 0.2352, 0.9109, 0.5509], ["Zn", "2i", 0.2709, 0.312, 0.3413], ["Zn", "2i", 0.4632, 0.7416, 0.914]], "relaxed_in": "r²SCAN", "before_relaxation": {"source": "a calculated one from the Alexandria database", "space_group": "P-1", "cell": {"a": 5.097, "b": 5.145, "c": 7.84, "alpha": 93, "beta": 97.45, "gamma": 96.74}, "sites": [["Ag", "1a", 0, 0, 0], ["Au", "2i", 0.1529, 0.4159, 0.6707], ["Au", "2i", 0.3711, 0.8106, 0.2384], ["Zn", "1c", 0, 0.5, 0], ["Zn", "2i", 0.2296, 0.905, 0.5609], ["Zn", "2i", 0.2732, 0.313, 0.3469], ["Zn", "2i", 0.4631, 0.7423, 0.9134]]}}, "notes_on_the_results": {"notes": ["No lower state came from starting with parallel spins."]}, "run_times": {"relaxation_and_ground_state": ["The learned potential PET-MAD, first guess at the structure, which DFT may not use (12 atoms): 14 s on 4 vCPUs (AMD EPYC).", "Our DFT code, r²SCAN single point (12 atoms, 60 k-points, spin-polarised): 25 s on 4 vCPUs (AMD EPYC).", "Our DFT code, r²SCAN single point, 4 runs (12 atoms): from 9 s (196 k-points, light settings) to 20 s (480 k-points) on 16 vCPUs (AMD EPYC), summing to 58 s.", "Our DFT code, r²SCAN relaxation, 2 runs (12 atoms): 29 s (224 k-points, 6 steps) and 46 s (480 k-points, 5 steps) on 16 vCPUs (AMD EPYC).", "Our DFT code, r²SCAN single point with band energies (12 atoms, 252 k-points, bands at 621 k-points): 31 s on 16 vCPUs (AMD EPYC).", "Our DFT code, r²SCAN single point with density of states (12 atoms, 96 k-points, 768-point k-mesh for the density of states): 15 s on 16 vCPUs (AMD EPYC).", "Our DFT code, r²SCAN+SOC single point with density of states (12 atoms, 96 k-points, 768-point k-mesh for the density of states): 86 s on 16 vCPUs (AMD EPYC).", "Together these used 73 vCPU-minutes."]}}